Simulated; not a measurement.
{"formula": "MgCdTe2", "space_group": "R3m", "property": "core-level binding energy in X-ray photoemission", "of": {"line": "Te 3d5/2"}, "method": {"name": "HSE06 without the valence electrons' spin–orbit coupling, with a core electron taken out of one atom in a supercell of 48 atoms, and the valence electrons relaxed (ΔSCF)", "program": "dft", "known_error": "In our tests without moments, this calculation in HSE06 put 15 measured lines of elements past Ti too low by 0.4 to 2.8 eV, so only differences between one element's crystals should be set against measurements."}, "notes": ["The hole leaves the supercell charged. The DFT code adds 0.29 eV for its periodic images, with the electrons' permittivity of 6.0 to 6.1 that it gives in r²SCAN.", "Counted from the valence band's top, an energy tells as much of that top as of the atom's charge, and a spectrum that is counted from the Fermi level would lie higher.", "If the valence band's top is mainly of the p states of Te, spin–orbit coupling would raise it, and the energy with it, by tenths of an eV.", "The sites of Te are numbered as the structure lists them, and a value without a site is the mean over its atoms.", "The energies are the calculation's own, with no measured line to set their scale. In the supercell, the DFT code's search for a lower state of the electrons was off. Satellites, vibrations and surfaces are left out.", "The remaining notes are on the crystal's structure and ground state.", "The gap in r²SCAN+rVV10 is typically 20 to 30% too narrow, by our tests.", "With spin–orbit coupling a gap in r²SCAN+rVV10 is usually too narrow, so it needn't be nearer the real one than the gap without."], "structure": {"cell": {"a": 4.585, "c": 22.399}, "sites": [["Mg", "3a", 0, 0, 0], ["Cd", "3a", 0, 0, 0.4986], ["Te", "3a", 0, 0, 0.3725], ["Te", "3a", 0, 0, 0.8755]], "relaxed_in": "r²SCAN+rVV10", "starting_structure": "a calculated one from the Alexandria database"}, "values": {"binding_energy_from_the_valence_band_top_eV": 568.68, "binding_energy_from_the_valence_band_top_by_site_eV": {"Te1": 568.72, "Te2": 568.65}, "counted_from": "the valence band's top"}, "ground_state": {"method": "r²SCAN+rVV10", "program": "dft", "energy_above_hull_meV_per_atom": 2, "magnetic_order": "none"}, "notes_on_the_results": {"notes": ["The same calculation in plain r²SCAN gives a mean of 571.62 eV. Part of that difference is the core's own, and alike in all of the element's crystals."]}, "run_times": {"this_property": ["HSE06 single point (4 atoms, 96 k-points): 26 s on 16 vCPUs (AMD EPYC).", "r²SCAN DFPT permittivity and Born charges with their ground state (4 atoms, 196 k-points, further k-points of its own for the field's response): 54 s on 4 vCPUs (AMD EPYC).", "pydefect, image-charge correction: 2 s on 4 vCPUs (AMD EPYC).", "HSE06 ΔSCF core-level binding energy from a ground state and a spin-polarised core-hole run, 2 runs (48 atoms, 8 k-points): 1.7 to 1.9 h each on 32 vCPUs.", "r²SCAN+rVV10 single point (4 atoms, 96 k-points): 10 s on 4 vCPUs (AMD EPYC).", "r²SCAN single point (4 atoms, 96 k-points): 12 s on 4 vCPUs (AMD EPYC).", "r²SCAN ΔSCF core-level binding energy from a ground state and a spin-polarised core-hole run, 2 runs (48 atoms, 8 k-points): 3.5 to 3.9 min each on 16 vCPUs (AMD EPYC).", "Together these used 118 vCPU-hours."]}}